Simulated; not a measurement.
{"formula": "Fr2Np3O8(TeO3)2", "space_group": "P-1", "property": "relaxed structure and formation energy", "method": {"name": "r²SCAN+U (U = 1 eV on Np)", "program": "dft", "known_error": "On 18 oxides and halides of Np and Pu in our tests, each left out of the fit of its elements' energies, it missed measured formation enthalpies by 0.04 eV per atom on average, but, partly against estimated enthalpies, it put some halides 0.05 to 0.27 too low."}, "notes": ["DFT took every step of the relaxation. No distortion of lower symmetry was looked for, except any that an order of spins or orbitals brings, so the crystal may be unstable against one.", "The values with spin–orbit coupling rest on a further run, with no atom moved and the spins started along c. All the others leave it out.", "The hull is built from a list of measured and predicted phases of these elements, in the same method. Most of those were relaxed by a learned potential and then loosely by DFT, which in a few left the potential's cell as it was.", "The energies of the metals with a U, and of O₂, F₂ and Cl₂, each have a shift that is fitted to measured formation enthalpies.", "A label such as Np1 counts that element's sites, in the structure's order.", "Our list of phases has no other structure of this formula, so none was compared.", "Nearly all the compounds of Fr from which the hull is built are copies of like elements' compounds, so a missing competing phase is likelier than usual.", "The moments on neptunium are the spins alone, without the orbital moment, which opposes the spin and is usually as large or larger. The real moments on neptunium, and their order, may be quite different, or they may vanish.", "Francium and neptunium have no stable isotopes, so this crystal is radioactive.", "Its gap is called direct or indirect in the zone of the magnetic cell, which is twice as large as the crystal's primitive cell and folds its bands.", "The formation energy isn't corrected for spin–orbit coupling.", "In our tests on NpO₂ and PuO₂, the gap in r²SCAN+U was 0.9 to 1.4 eV too narrow (against the measured gaps in McCleskey et al., J. Appl. Phys. 113, 013515, 2013).", "With spin–orbit coupling a gap in r²SCAN+U is usually too narrow, so it needn't be nearer the real one than the gap without.", "r²SCAN+U can choose the wrong magnetic order, or give one to a crystal that really has none."], "caution": "Some of these results are doubtful; see the notes after them.", "values": {"formation_energy_eV_per_atom": -2.369, "energy_above_hull_meV_per_atom": 1, "band_gap_eV": 1.9, "gap_is_direct": true, "least_direct_gap_eV": 1.9, "density_g_per_cm3": 6.43, "volume_Å3_per_atom": 20.12, "magnetic_order": "antiferromagnetic", "kind_of_order_is_decided_in_this_method": true, "net_moment_μB_per_formula_unit": 0.0, "band_gap_with_spin_orbit_eV": 1.53, "dimensions_of_bonding": 3, "is_polar": false, "nearest_neighbours_Å": {"Np–O": 1.78, "Te–O": 1.86, "Fr–O": 3.08}, "neighbours": {"Fr": "8 O at 3.08 to 3.72 Å [2 more O at 3.89 to 3.96 Å]", "Np1": "6 O (2 at 1.79, 2 at 2.21 and 2 at 2.33 Å, the nearest two 180° apart) [NpO₆ octahedron, uneven bonds, angles 73 to 107°]", "Np2": "7 O (2 at 1.78 to 1.79 and 5 at 2.23 to 2.55 Å, the nearest two 176° apart) [distorted NpO₇ pentagonal bipyramid]", "Te": "3 O (1 at 1.86 and 2 at 1.88 Å) [TeO₃ trigonal pyramid]", "O1": "1 Te at 1.88 Å, 2 Np at 2.33 and 2.55 Å and 1 Fr at 3.72 Å", "O2 and O7": "1 Np at 1.79 Å and 2 Fr at 3.13 to 3.51 Å", "O3": "1 Te at 1.88 Å, 1 Np at 2.40 Å and 1 Fr at 3.13 Å", "O4": "3 Np (1 at 2.21, 1 at 2.23 and 1 at 2.36 Å) and 1 Fr at 3.50 Å", "O5": "1 Te at 1.86 Å and 1 Np at 2.29 Å", "O6": "1 Np at 1.78 Å and 1 Fr at 3.08 Å"}, "shortest_distances_of_other_pairs_Å": {"Np–Np": 3.76, "Fr–Te": 4.15}, "lowest_mixture_of_other_formulas": [{"formula": "FrTe2O6", "space_group": "R-3m", "share_of_atoms": 0.429, "formation_energy_eV_per_atom": -1.369, "structure_is_by_analogy": true}, {"formula": "FrNp2O6", "space_group": "C2/m", "share_of_atoms": 0.429, "formation_energy_eV_per_atom": -2.94, "structure_is_by_analogy": true}, {"formula": "NpO2", "space_group": "Fm-3m", "share_of_atoms": 0.143, "formation_energy_eV_per_atom": -3.662, "structure_is_from": "the Materials Project"}], "energy_above_that_mixture_meV_per_atom": 1}, "structure": {"cell": {"a": 6.955, "b": 7.809, "c": 8.748, "alpha": 111.75, "beta": 98.78, "gamma": 99.85}, "sites": [["Fr", "2i", 0.2911, 0.6403, 0.1894], ["Np", "1a", 0, 0, 0], ["Np", "2i", 0.4034, 0.8171, 0.7759], ["Te", "2i", 0.1405, 0.3203, 0.4611], ["O", "2i", 0.0259, 0.757, 0.7556], ["O", "2i", 0.0427, 0.1707, 0.9093], ["O", "2i", 0.2027, 0.581, 0.5089], ["O", "2i", 0.3186, 0.9916, 0.0303], ["O", "2i", 0.3615, 0.2595, 0.3775], ["O", "2i", 0.3748, -0.0067, 0.6969], ["O", "2i", 0.4154, 0.6282, 0.8441]], "relaxed_in": "r²SCAN+U (U = 1 eV on Np)", "before_relaxation": {"source": "a guess, made by putting other elements into another crystal's structure, with its cell estimated from like compounds, by learned potentials and a fit to DFT's volumes", "space_group": "P-1", "cell": {"a": 7.032, "b": 7.831, "c": 8.773, "alpha": 111.92, "beta": 99.68, "gamma": 98.62}, "sites": [["Fr", "2i", 0.2988, 0.631, 0.1846], ["Np", "1a", 0, 0, 0], ["Np", "2i", 0.4059, 0.8217, 0.7736], ["Te", "2i", 0.1498, 0.3276, 0.4693], ["O", "2i", 0.0283, 0.7761, 0.7478], ["O", "2i", 0.0335, 0.1873, 0.9236], ["O", "2i", 0.194, 0.5847, 0.503], ["O", "2i", 0.3181, 0.9991, 0.0276], ["O", "2i", 0.369, 0.2729, 0.3792], ["O", "2i", 0.3863, 0.0016, 0.6927], ["O", "2i", 0.4066, 0.6273, 0.8418]]}}, "notes_on_the_results": {"notes": ["Through its 6 O, Np1 shares edges with 2 Np, and corners with 2 Np (Np–O–Np 133°) and 2 Te. Through its 7 O, Np2 shares edges with 2 Np, and corners with 1 Np and 3 Te. Through its 3 O, Te shares corners with 4 Np. That count leaves out Fr.", "The formation energy is relative to bcc Fr (a calculated form, as the solid has never been made), Np's fitted energy, trigonal Te and O₂'s fitted energy.", "The relaxed crystal is itself among the listed phases, one built by analogy with a form of Cs₂U₃Te₂O₁₄.", "Occupations of the f shells' natural orbitals, out of 1 for each spin, with U = 1 eV on Np: Np1, majority 1.00, 0.61, 0.29, 0.26, 0.16, 0.10, 0.06 and minority 0.56, 0.24, 0.23, 0.12, 0.08, 0.06, 0.00; Np2, majority 1.00, 0.62, 0.27, 0.26, 0.14, 0.10, 0.05 and minority 0.57, 0.24, 0.23, 0.11, 0.08, 0.06, 0.01. These 5f orbitals are found without spin–orbit coupling, which would mix them, so the real states are combinations of them.", "The electrons with a U may settle in several states, and this is the lowest that a search found in this cell.", "Its band edges weren't searched for again with spin–orbit coupling, so its gap with that may be too wide."]}, "run_times": {"relaxation_and_ground_state": ["r²SCAN+U single point, 33 runs: from 20 s (21 atoms, 36 k-points, spin-polarised, light settings) to 8.3 min (42 atoms, 48 k-points, spin-polarised) on 16 vCPUs, summing to 45 min.", "r²SCAN+U search for the lowest filling of the orbitals (21 atoms, 8 k-points, spin-polarised, light settings): 2.3 min on 4 vCPUs (Intel Xeon).", "r²SCAN+U search for the lowest filling of the orbitals (42 atoms, 4 k-points, spin-polarised, light settings): 40 s on 16 vCPUs (Intel Xeon).", "r²SCAN+U relaxation (21 atoms, 36 k-points, spin-polarised, 11 steps): 2.6 min on 16 vCPUs (AMD EPYC).", "r²SCAN+U single point with band energies, 4 runs (42 atoms, spin-polarised): from 3.2 min (8 k-points, bands at 13 k-points) to 14 min (48 k-points, bands at 60 k-points) on 16 vCPUs, summing to 34 min.", "r²SCAN+U+SOC single point with band energies (42 atoms, 8 k-points, bands at 13 k-points): 24 min on 32 vCPUs (Intel Xeon).", "Together these used 35 vCPU-hours."]}}